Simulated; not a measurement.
{"formula": "La4AgIn", "space_group": "P4/mmm", "property": "magnetic ground state among collinear orders", "method": {"name": "r²SCAN", "program": "dft", "known_error": "On metals with no moment on V to Ni or in an f shell in our tests, it told rightly whether a magnet has a net moment or is an antiferromagnet in 4 of 7, gave moments to 7 of 18 that have no magnetic order, and made weak magnets' moments several times too large. Its competing phases and elements may have used any of our builds. Put on one zero, their energies agreed within 0.13 meV per atom in nine of ten, but about one magnetic run in fifty ended in another state."}, "notes": ["The moments are spins alone, and a site's is that within a sphere whose radius is about 0.4 of its atom's shortest bond.", "A label such as La1 counts that element's sites, in the structure's order.", "r²SCAN can give a metal moments that are too large, or that the real one lacks, and can choose the wrong order."], "caution": "Some of these results are doubtful; see the notes after them.", "values": {"magnetic_order": "antiferromagnetic", "kind_of_order_is_decided_in_this_method": false, "net_moment_μB_per_formula_unit": 0.0, "site_moments_μB": {"La1": [0.26, -0.26], "La2": [0.28, -0.28], "Ag": [0.04, -0.04]}, "list_of_orders": [{"order": "the ground state's order (spins opposed in none of the La2–La2 pairs at 3.66 Å, none of the La1–La2 pairs at 3.81 Å and 1/5 of the La1–La1 pairs at 3.92 Å)", "energy_meV_per_magnetic_atom": -1.6}, {"order": "parallel spins", "energy_meV_per_magnetic_atom": 0}, {"order": "spins opposed in all of the La2–La2 pairs at 3.66 Å, half of the La1–La2 pairs at 3.81 Å and 2/5 of the La1–La1 pairs at 3.92 Å (0.2 μB on La)", "energy_meV_per_magnetic_atom": 10.4}]}, "structure": {"cell": {"a": 3.918, "c": 12.801}, "sites": [["La", "2g", 0, 0, 0.3472], ["La", "2h", 0.5, 0.5, 0.1428], ["Ag", "1a", 0, 0, 0], ["In", "1d", 0.5, 0.5, 0.5]], "relaxed_in": "r²SCAN", "starting_structure": "a calculated one from the Alexandria database"}, "ground_state": {"method": "r²SCAN", "program": "dft", "energy_above_hull_meV_per_atom": 49}, "notes_on_the_results": {"notes": ["By their coarse meshes of k-points, the list's energies can be several meV off.", "The magnetic order is undecided, since the lowest states are too close to rank with confidence. One of them has a net moment of 2.5 μB per formula unit, and the values are for another. Spins are parallel out to 3.81 Å, and opposed in 1/5 of the La1–La1 pairs at 3.92 Å and in none of the La2–La2 pairs at 3.92 Å.", "This is the lowest state found from 17 collinear starts. The list's distances and energies, per La, are from rougher runs with fewer k-points, on the structure relaxed from parallel spins. With the full k-points, and relaxed only where that promised a gain, this state lies 0.9 meV per La below parallel spins. Relaxing this order promised next to no gain, so its structure is the one to which the parallel start relaxed. The list leaves out further states, from +11.2 up."]}}